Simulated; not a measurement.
{"formula": "CaY2Sc", "space_group": "P4/mmm", "property": "plasma frequency and Fermi velocity", "method": {"name": "r²SCAN", "program": "The DFT code and BoltzTraP2 26.3.1", "known_error": "In our tests on 28 metals, its plasma frequencies missed the measured ones by 13% in the median and were mostly too high, most of all in the magnets Fe and FeSn, at 1.7 and 2.6 times the measured."}, "notes": ["BoltzTraP2 interpolated the bands from 164 irreducible k-points. The sums over the Fermi surface are at 300 K, without spin–orbit coupling. The plasma frequency is Drude's, unscreened. All electrons are taken to have one mean free path λ, which isn't calculated. Correlations that make electrons heavier are left out.", "These are the figures of the magnetic order that is given, and can change much with that order."], "caution": "The crystal's structure or ground state is in some doubt; see the notes after the results.", "structure": {"cell": {"a": 3.712, "c": 9.77}, "sites": [["Ca", "1a", 0, 0, 0], ["Y", "2h", 0.5, 0.5, 0.2907], ["Sc", "1b", 0, 0, 0.5]], "relaxed_in": "r²SCAN", "starting_structure": "a calculated one from the Alexandria database"}, "values": {"plasma_frequency_eV": 1.97, "rms_fermi_velocity_1e5_m_per_s": 3.35, "resistivity_times_mean_free_path_1e-16_ohm_m2": 43.8, "lowest_plasma_frequency_eV": 1.5, "highest_plasma_frequency_eV": 2.17, "resistivity_times_mean_free_path_along_best_axis_1e-16_ohm_m2": 37.2, "resistivity_times_mean_free_path_along_worst_axis_1e-16_ohm_m2": 68.4}, "ground_state": {"method": "r²SCAN", "program": "dft", "energy_above_hull_meV_per_atom": 75, "magnetic_order": "antiferromagnetic"}, "notes_on_the_results": {"notes": ["The plasma frequency is 2.17 eV in the ab plane and 1.50 along c, with a root mean square of 1.97. On their own k-mesh, these sums have 0.45 states per eV and atom at the Fermi level.", "The resistivity times λ is 37.2 × 10⁻¹⁶ Ω m² in the ab plane and 68.4 along c, with a harmonic mean of 43.8.", "The remaining notes are on the crystal's structure and ground state.", "DFT often gives a metal weak moments that the real one lacks, so this one's may not be real."]}, "run_times": {"this_property": ["r²SCAN single point with band energies, 3 runs (4 atoms, 1,568 k-points, spin-polarised): from 19 s (bands at 164 k-points) to 32 s (bands at 320 k-points) on 16 vCPUs (AMD EPYC), summing to 74 s.", "BoltzTraP2, band interpolation and Boltzmann transport, 2 runs (4 atoms, 10 bands): 5 s (72 irreducible k-points) and 6 s (164 irreducible k-points) on 4 vCPUs (AMD EPYC).", "Together these used 20 vCPU-minutes."]}}